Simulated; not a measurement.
{"material": "amorphous Si₅₂B₂₈Ge₁₂Sr₈ oxide", "family": "silicate glasses and oxynitrides", "design": {"base": "Si", "second": "B", "second_percent": 28, "third": "Sr", "third_percent": 8, "fourth": "Ge", "fourth_percent": 12, "nitrogen": 0}, "nominal_atomic_percent": {"B": 10.07, "Ge": 4.32, "O": 64.03, "Si": 18.71, "Sr": 2.88}, "method": "One cell of this glass, which learned potentials quenched from the melt and DFT then relaxed. One cell's values scatter about the glass's. Springs kept the hot anions from pairing. So fast a quench leaves more disorder than a real glass has, and the composition may really crystallise or unmix. VASP then calculated the cells in r²SCAN+rVV10 at one k-point, without spin. A cell counts as relaxed if no force is over 0.15 eV/Å. A learned potential proposes how the ions follow a strain or a field, and directions in which it slides are pinned. That can leave one cell's modulus a fifth too high. The moduli are Voigt's averages, an upper bound. Neighbours are counted within 1.32 times the cation's usual distance to its three nearest anions, and their means are over the cations. The mean bond length averages each kind of bond's median. The formation energy is from the elements' crystals and molecules, whose runs had their own cutoff and k-meshes, with no correction. The electrons' responses are plain r²SCAN's. The spectrum is of independent electrons on a finer mesh, with the empty bands raised by HSE06's shift. Tauc's line is fitted where α is 30,000 to 200,000 per cm, and no gap is given where it ends well below the cells' lowest transitions. The index is at 633 nm, from ε∞ in a finite field, with that spectrum's dispersion.", "check_against_measurements": {"summary": "Against measurements on dense films and bulk glasses of oxides and oxynitrides, this method's mean error, and its root-mean-square error in a change, were: density 1% low and 5% (45 cases); Young's modulus 18% low and 21% (29 cases); index 1% high and 3% (34 cases); dielectric constant κ 3% low and 37% (76 cases); Tauc gap 13% low and 23% (31 cases, and 1 with no value). Over amorphous materials of all sorts, they were 1% high and 2% for 50 bond lengths, and 1% high and 13% for 53 coordination numbers. No formation energy or thermal conductivity was compared.", "properties": {"density": {"bar": "met", "least_change_taken_as_resolved": "12%"}, "Young's modulus": {"bar": "missed, with an error in a change of 21% (23% among films), against a bar of 11% and 64% for predicting no change", "least_change_taken_as_resolved": "26%"}, "refractive index": {"bar": "missed, with an error in a change of 4.1% among films, against a bar of 3.5% and 19% for predicting no change", "least_change_taken_as_resolved": "7%"}, "dielectric constant κ": {"bar": "missed, with an error in a change of 37% (45% among films), against a bar of 15% and 90% for predicting no change", "least_change_taken_as_resolved": "45%"}, "Tauc gap": {"bar": "missed, with an error in a change of 23%, against a bar of 9% and 39% for predicting no change", "least_change_taken_as_resolved": "26%"}, "mean bond length": {"bar": "missed, with an error in a change of 2.7% among films, against a bar of 2% and 22% for predicting no change", "least_change_taken_as_resolved": "4%"}, "mean coordination number": {"bar": "missed, with an error in a change of 13% (15% among films), against a bar of 10% and 69% for predicting no change", "least_change_taken_as_resolved": "17%"}}}, "atoms_in_the_cell": {"B": 10, "Ge": 5, "O": 63, "Si": 18, "Sr": 2}, "density_g_per_cm3": 2.662, "youngs_modulus_gpa": 58.308, "mean_coordination": 3.857, "mean_bond_length_angstrom": 1.67, "formation_energy_ev_per_atom": -2.693, "bulk_modulus_gpa": 36.767, "shear_modulus_gpa": 23.593, "failures": [], "structure_from_the_learned_potential": {"cubic_cell_side_angstrom": 11.054, "positions_angstrom": {"B": [[8.781, 7.998, 8.845], [3.536, 6.924, 3.914], [3.489, 1.517, 10.362], [0.192, 10.422, 8.437], [2.82, 10.098, 10.999], [8.665, 2.657, 0.633], [7.031, 0.513, 9.357], [0.536, 5.399, 9.95], [7.613, 0.298, 0.569], [4.877, 2.938, 8.804]], "Ge": [[5.888, 6.799, 2.524], [10.901, 4.5, 7.349], [2.455, 5.288, 6.048], [8.779, 10.841, 7.707], [5.618, 9.385, 8.143]], "O": [[0.031, 5.577, 0.156], [10.916, 4.634, 9.084], [10.159, 7.972, 3.272], [8.069, 1.223, 3.892], [3.258, 5.114, 7.646], [7.597, 3.497, 0.38], [0.636, 10.236, 3.313], [5.383, 7.571, 0.987], [10.443, 5.021, 2.489], [8.298, 8.231, 5.193], [6.724, 10.012, 4.15], [8.355, 3.754, 3.462], [8.268, 0.956, 8.903], [5.98, 2.638, 3.287], [6.849, 10.96, 1.79], [8.456, 9.16, 8.203], [1.404, 3.745, 1.299], [8.536, 1.358, 0.9], [0.821, 5.739, 6.576], [9.491, 8.042, 10.023], [8.421, 10.192, 0.083], [10.707, 9.189, 1.057], [2.561, 9.003, 10.123], [3.098, 10.897, 4.132], [2.224, 3.734, 5.262], [1.74, 5.998, 9.755], [1.793, 1.397, 2.381], [3.534, 3.406, 2.798], [2.676, 7.605, 7.973], [2.822, 9.797, 1.219], [10.481, 11.039, 7.495], [4.95, 4.257, 5.027], [1.364, 9.941, 7.961], [9.228, 5.929, 4.535], [6.126, 8.863, 6.556], [6.639, 5.871, 10.618], [5.187, 3.082, 7.471], [3.07, 0.22, 10.331], [0.998, 1.34, 4.846], [7.567, 7.196, 2.84], [5.507, 3.651, 9.788], [6.619, 0.635, 10.618], [5.947, 8.283, 9.487], [6.674, 5.236, 6.878], [7.09, 2.928, 5.661], [10.705, 3.619, 4.64], [3.962, 9.822, 7.96], [3.386, 2.308, 0.415], [3.95, 2.009, 9.162], [5.54, 5.102, 2.527], [4.187, 6.411, 9.872], [8.062, 10.744, 6.143], [8.389, 6.826, 8.267], [6.3, 10.956, 8.369], [2.725, 6.794, 2.904], [9.949, 3.164, 0.653], [10.818, 10.266, 9.739], [9.265, 4.745, 6.869], [0.41, 2.896, 6.962], [9.092, 10.216, 2.917], [3.32, 6.536, 5.234], [4.85, 7.543, 3.736], [7.923, 4.32, 8.994]], "Si": [[7.386, 2.636, 4.093], [8.053, 5.337, 7.749], [6.91, 4.308, 10.24], [7.694, 10.913, 3.155], [3.014, 6.249, 8.769], [2.629, 9.134, 8.499], [5.942, 3.892, 6.295], [1.708, 0.393, 3.693], [10.95, 4.289, 1.161], [5.55, 7.054, 10.481], [2.533, 2.669, 1.747], [10.457, 9.46, 2.672], [9.696, 4.562, 3.835], [4.937, 3.87, 3.413], [8.795, 7.351, 3.933], [7.289, 9.429, 5.585], [0.858, 2.825, 5.387], [9.795, 9.498, 10.766]], "Sr": [[1.696, 7.524, 0.994], [4.607, 9.961, 2.734]]}}, "structure_relaxed_by_dft": {"cubic_cell_side_angstrom": 11.046, "positions_angstrom": {"B": [[8.762, 7.995, 8.829], [3.584, 6.936, 3.946], [3.471, 1.516, 10.335], [0.179, 10.425, 8.413], [2.792, 10.1, 10.971], [8.641, 2.661, 0.64], [7.011, 0.535, 9.338], [0.522, 5.415, 9.959], [7.595, 0.299, 0.565], [4.856, 2.953, 8.781]], "Ge": [[5.918, 6.794, 2.536], [10.889, 4.483, 7.36], [2.458, 5.275, 6.066], [8.756, 10.843, 7.689], [5.617, 9.38, 8.137]], "O": [[0.023, 5.592, 0.183], [10.891, 4.649, 9.096], [10.185, 7.956, 3.275], [8.047, 1.199, 3.891], [3.259, 5.104, 7.67], [7.566, 3.491, 0.375], [0.627, 10.245, 3.294], [5.387, 7.585, 1.01], [10.521, 4.978, 2.539], [8.296, 8.206, 5.178], [6.703, 9.973, 4.138], [8.382, 3.726, 3.443], [8.248, 0.982, 8.879], [5.984, 2.643, 3.262], [6.828, 10.944, 1.786], [8.428, 9.164, 8.196], [1.418, 3.72, 1.228], [8.524, 1.356, 0.907], [0.821, 5.73, 6.59], [9.472, 8.034, 10.01], [8.401, 10.184, 0.072], [10.691, 9.182, 1.047], [2.538, 8.994, 10.102], [3.105, 10.865, 4.119], [2.232, 3.718, 5.28], [1.726, 6.02, 9.761], [1.788, 1.42, 2.403], [3.528, 3.422, 2.782], [2.661, 7.598, 7.954], [2.808, 9.808, 1.205], [10.459, 0.0, 7.471], [4.943, 4.263, 5.007], [1.353, 9.941, 7.943], [9.239, 5.905, 4.537], [6.126, 8.826, 6.559], [6.623, 5.874, 10.623], [5.181, 3.091, 7.45], [3.022, 0.226, 10.285], [1.017, 1.317, 4.87], [7.61, 7.173, 2.809], [5.479, 3.671, 9.767], [6.599, 0.642, 10.604], [5.955, 8.293, 9.497], [6.665, 5.247, 6.848], [7.09, 2.934, 5.642], [10.691, 3.583, 4.701], [3.959, 9.81, 7.951], [3.421, 2.266, 0.431], [3.917, 2.029, 9.137], [5.542, 5.103, 2.509], [4.176, 6.44, 9.879], [8.04, 10.719, 6.122], [8.372, 6.826, 8.243], [6.284, 10.959, 8.349], [2.8, 6.861, 2.903], [9.917, 3.191, 0.671], [10.793, 10.258, 9.716], [9.256, 4.729, 6.863], [0.441, 2.877, 7.009], [9.067, 10.173, 2.915], [3.314, 6.531, 5.25], [4.923, 7.518, 3.799], [7.897, 4.325, 8.979]], "Si": [[7.389, 2.627, 4.078], [8.041, 5.337, 7.73], [6.886, 4.311, 10.23], [7.674, 10.882, 3.151], [3.004, 6.259, 8.776], [2.616, 9.13, 8.473], [5.936, 3.894, 6.274], [1.713, 0.387, 3.695], [10.955, 4.285, 1.166], [5.547, 7.068, 10.492], [2.543, 2.665, 1.733], [10.45, 9.448, 2.664], [9.717, 4.529, 3.857], [4.937, 3.872, 3.395], [8.819, 7.328, 3.926], [7.276, 9.395, 5.572], [0.875, 2.794, 5.427], [9.778, 9.493, 10.747]], "Sr": [[1.712, 7.521, 1.003], [4.595, 9.907, 2.715]]}}, "run_times": ["melt and quench on the learned potential PET-MAD-S 1.6 (with VASP's single points, to correct its pressure), 6 runs (98 to 100 atoms): 5,248 to 8,824 s each on 4 vCPUs (AMD EPYC, Intel Xeon).", "r²SCAN+rVV10 relaxation in VASP, 6 runs (98 to 100 atoms): 411 to 1,525 s each on 16 vCPUs (AMD EPYC, Intel Xeon).", "r²SCAN response to a field in VASP, 4 runs (100 atoms): 1,195 to 1,923 s each on 16 vCPUs (AMD EPYC).", "r²SCAN response to a field in VASP (again, by damped steps, as the Born charges had missed their sum rule), 2 runs (100 atoms): 1,180 to 2,318 s each on 16 vCPUs (AMD EPYC, Intel Xeon).", "r²SCAN+rVV10 force constants in VASP, 4 runs (100 atoms): 841 to 1,631 s each on 16 vCPUs (AMD EPYC).", "r²SCAN+rVV10 elastic constants in VASP, 6 runs (98 to 100 atoms): 1,413 to 2,130 s each on 16 vCPUs (AMD EPYC).", "HSE06 levels in VASP, 4 runs (100 atoms): 159 to 213 s each on 16 vCPUs (AMD EPYC, Intel Xeon).", "r²SCAN optical spectrum in VASP, 4 runs (100 atoms): 497 to 882 s each on 16 vCPUs (AMD EPYC)."]}